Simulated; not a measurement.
{"formula": "Ba6AsN2Br3", "space_group": "C2/m", "property": "Bader charges", "method": {"name": "r²SCAN+rVV10, with Bader's analysis of the density", "program": "our DFT code", "known_error": "In our tests on over 100 crystals, our DFT code's and VASP's mean charges of an element differed by 0.01 e in the median, and by about 0.3 e at most, in perchlorates, where our DFT code's match a calculation with all the electrons."}, "notes": ["A Bader charge is not an oxidation state: in a salt it's usually smaller, and in an alloy it also counts how the atoms share the space.", "Our own script averages the atoms' charges, and gives any maximum of the density on a bond between two like atoms of a non-metal or metalloid to those atoms.", "The remaining notes are on the crystal's structure and ground state.", "The gap in r²SCAN+rVV10 is typically 20 to 30% too narrow, by our tests."], "values": {"mean_charges_e": {"Ba": 1.34, "As": -1.81, "N": -1.87, "Br": -0.83}, "mean_basin_volumes_Å3": {"Ba": 28.4, "As": 42.9, "N": 22.2, "Br": 40.7}}, "structure": {"cell": {"a": 7.443, "b": 12.927, "c": 8.292, "beta": 107.82}, "sites": [["Ba", "4i", 0.3068, 0, 0.8073], ["Ba", "8j", 0.2514, 0.1864, 0.1949], ["As", "2a", 0, 0, 0], ["N", "4g", 0, 0.3316, 0], ["Br", "2d", 0, 0.5, 0.5], ["Br", "4h", 0, 0.156, 0.5]], "relaxed_in": "r²SCAN+rVV10", "starting_structure": "a calculated one from the Alexandria database"}, "ground_state": {"method": "r²SCAN+rVV10", "program": "our DFT code", "energy_above_hull_meV_per_atom": 28, "magnetic_order": "none"}, "run_times": {"this_property": ["Our DFT code, r²SCAN+rVV10 single point with Bader charges (12 atoms, 100 k-points): 18 s on 16 vCPUs (Intel Xeon)."]}}